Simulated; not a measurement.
{"formula": "GdCBr", "space_group": "C2/m", "property": "plasma frequency and Fermi velocity", "method": {"name": "r²SCAN+rVV10", "program": "The DFT code and BoltzTraP2 26.3.1", "known_error": "In our tests on 28 metals, its plasma frequencies missed the measured ones by 13% in the median and were mostly too high, most of all in the magnets Fe and FeSn, at 1.7 and 2.6 times the measured."}, "notes": ["BoltzTraP2 interpolated the bands from 1796 irreducible k-points. The sums over the Fermi surface are at 300 K, without spin–orbit coupling. The plasma frequency is Drude's, unscreened. All electrons are taken to have one mean free path λ, which isn't calculated. Correlations that make electrons heavier are left out.", "These are the figures of the magnetic order that is given, and can change much with that order.", "The remaining notes are on the crystal's structure and ground state.", "Without a U, r²SCAN+rVV10 can turn an insulating oxide or halide with moments into a metal."], "caution": "The crystal's structure or ground state is in some doubt; see the notes after the results.", "values": {"plasma_frequency_eV": 2.34, "rms_fermi_velocity_1e5_m_per_s": 4.05, "resistivity_times_mean_free_path_1e-16_ohm_m2": 38.5, "lowest_plasma_frequency_eV": 0.27, "highest_plasma_frequency_eV": 2.87, "resistivity_times_mean_free_path_along_best_axis_1e-16_ohm_m2": 24.8, "resistivity_times_mean_free_path_along_worst_axis_1e-16_ohm_m2": null}, "structure": {"cell": {"a": 7.034, "b": 3.83, "c": 9.974, "beta": 99.9}, "sites": [["Gd", "4i", 0.0906, 0, 0.35], ["C", "4i", 0.4124, 0, 0.4626], ["Br", "4i", 0.2978, 0, 0.8412]], "relaxed_in": "r²SCAN+rVV10", "starting_structure": "a calculated one from the Materials Project"}, "ground_state": {"method": "r²SCAN+rVV10", "program": "dft", "energy_above_hull_meV_per_atom": 0, "magnetic_order": "antiferromagnetic"}, "notes_on_the_results": {"notes": ["The plasma frequency is 2.87 eV along b, 2.86 along a and 0.27 normal to the ab plane, with a root mean square of 2.34.", "The resistivity times λ is 24.8 × 10⁻¹⁶ Ω m² along a, 27.0 along b and 2100 normal to the ab plane, with a harmonic mean of 38.5. A product of over 999 isn't given as a value, since it is only rough, and the k-mesh's noise can make it far too low.", "The remaining notes are on the crystal's structure and ground state.", "r²SCAN+rVV10 can choose the wrong magnetic order in a metal."]}, "run_times": {"this_property": ["r²SCAN+rVV10 single point with band energies, 11 runs (12 atoms, 392 k-points, spin-polarised): from 18 s (bands at 86 k-points) to 40 s (bands at 320 k-points) on 16 vCPUs (AMD EPYC), summing to 6.0 min.", "BoltzTraP2, band interpolation and Boltzmann transport, 4 runs (12 atoms, 8 bands): from 3 s (86 irreducible k-points) to 18 s (1,796 irreducible k-points) on 4 vCPUs (Intel Xeon), summing to 29 s.", "Together these used 97 vCPU-minutes."]}}